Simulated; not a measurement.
{"formula": "AgMg2InS4", "space_group": "I-42m", "property": "point defect", "of": {"defect": "Ce on Ag's site"}, "method": {"name": "r²SCAN supercell at one k-point, searched from several starting structures in PBEsol, corrected for its size, and set against HSE06's band edges", "program": "VASP 6.6.1, with our DFT code for the band edges and the permittivity, and pydefect 0.10.1 for the correction", "known_error": "Levels of a 4f shell weren't checked against measurement, but in r²SCAN Eu's lay 1.1 and 2.9 eV nearer the valence band, in two crystals, than an empirical model of spectra puts them; formation energies were 0.5 eV off for Schottky and Frenkel pairs, nearly all in halides, and a like calculation of neutral oxygen vacancies was 0.8 eV off."}, "notes": ["Charges from +3 to +1 were calculated, in a supercell of 48 atoms whose images lie 10.8 Å apart. There, at one mean-value k-point, away from Γ, VASP relaxed twelve defect structures with PBEsol, and then, with r²SCAN, the best at each charge that the defect held. A relaxation stops, often at its first step in the second functional, once it is predicted to gain under 4 meV more in the first or 8 meV in the second, and that gain is counted. One that runs out of steps may have up to 50 meV left. The size correction (after Kumagai and Oba) uses a static permittivity of 7.4 to 7.6 by axis.", "Where Ce has a partly filled d or f shell, its levels are less sure, since r²SCAN misplaces such a shell. Spin–orbit coupling is left out, though it is strong in the f shell of Ce.", "The remaining notes are on the crystal's structure and ground state.", "r²SCAN puts Cu's and Ag's filled d levels too high, so such a compound's gap is typically 0.6 to 1.1 eV too narrow, and can close."], "caution": "Some of these results are doubtful; see the notes after them.", "values": {"host_band_gap_eV": 2.82, "stable_charges": [2, 1, 0], "further_charges_may_be_stable": true, "transition_levels": [{"charges": "+2/+1", "above_valence_band_eV": 2.18, "below_conduction_band_eV": 0.63}, {"charges": "+1/0", "above_valence_band_eV": null, "below_conduction_band_eV": null}], "formation_energy_with_fermi_level_at_valence_band_top_eV": {"+3": 0.03, "+2": -0.56, "+1": 1.62, "0": null}, "formation_energy_with_fermi_level_in_mid_gap_eV": 2.26, "growth_for_these_energies": {"favours_the_defect": "most", "chemical_potentials_from_elements_at_0_K_eV": {"Ce": -5.11, "Ag": 0.0}, "in_equilibrium_with": ["the phases into which the crystal would decompose, in its place", "elemental Ag", "solid MgS from the Materials Project", "solid AgInS₂ from the Materials Project", "solid MgIn₂S₄ from the Materials Project", "solid Ce₃InS₆ (structure by analogy)"]}, "unpaired_electrons": {"+2": 1, "+1": 2}, "capture_of_a_carrier": {"charge_before": 1, "captures": "hole", "zero_phonon_line_eV": 2.18, "relaxation_energy_eV": 0.24, "mean_phonon_energy_meV": 34, "huang_rhys_factor": 7.0, "classical_barrier_to_nonradiative_capture_eV": 3.95, "emission_peak_if_radiative_eV": 1.94, "emission_width_at_300_K_eV": 0.28}}, "structure": {"cell": {"a": 5.797, "c": 11.238}, "sites": [["Ag", "2a", 0, 0, 0], ["Mg", "4d", 0, 0.5, 0.25], ["In", "2b", 0, 0, 0.5], ["S", "8i", 0.2429, 0.2429, 0.3698]], "relaxed_in": "r²SCAN", "starting_structure": "a calculated one from the Alexandria database"}, "ground_state": {"method": "r²SCAN", "program": "our DFT code", "energy_above_hull_meV_per_atom": 15, "magnetic_order": "none"}, "notes_on_the_results": {"notes": ["Aligned by the mean electrostatic potential, HSE06's valence-band top lies 0.49 eV below r²SCAN's, and its conduction-band bottom 0.12 eV above r²SCAN's, whose gap is 2.21 eV with the supercell's settings. Unless it is said below, a deep level stays put while those edges move, so its depth changes by that edge's shift.", "The level (+1/0) isn't given: a further electron may well be held like the one before it, but this method can't show how deeply. It isn't known whether the defect can turn negative.", "At a charge of +2, with one unpaired electron and 96% of the atoms' spin on one Ce, it has 4 S at 2.73 Å, where Ag had 4 S at 2.57 Å. At a charge of +1, with two unpaired electrons and 83% of the atoms' spin on one Ce, it has 4 S at 2.75 to 2.78 Å, where Ag had 4 S at 2.57 Å.", "These energies put the crystal 15 meV per atom above its competing phases of other formulas, which is within the functional's error, so it is taken as level with them, which narrows the chemical potentials' range or fixes them.", "At a charge of +1 the defect can capture a hole from the valence-band top, which frees 2.18 eV. The atoms then move, by 1.8 amu^½ Å in mass-weighted distance, and give 0.24 eV to phonons, so the emission peaks at 1.94 eV. Of that relaxation, 0.15 eV is the correction for the cell's size, mostly for the ions' polarisation beyond it. The motion and its forces are only those within the cell. By the forces that set off that motion, the phonons' mean energy is 34 meV, and so the Huang–Rhys factor is 7.0. That makes the band 0.21 eV wide at half its height in the cold, and 0.28 eV at 300 K. The two states' parabolas cross 3.9 eV up, which is the classical barrier to capture without light. Any error in HSE06's gap passes into these energies. Stiff modes rule the phonons' mean energy, so the Huang–Rhys factor is a lower bound. This isn't the light of a transition within Ce's own d or f shells, which wasn't calculated. In our tests in GaN, this method's emission peaks were 0.15 to 0.9 eV too low.", "These numbers aren't settled, and are only for information. With the Fermi level at the valence-band top, the formation energy came out at 4.38 eV or less at a charge of 0. A bound isn't a run's energy, but that of the next charge with a weakly bound carrier added.", "With the Fermi level less than 0.28 eV above the valence-band top its energy is below zero, so it would form until it had pushed the Fermi level back.", "The size correction reaches 2.4 eV, so the energy at a charge of +3 is less sure. Each charge's spin was chosen at a k-point that splits degenerate levels, and in PBEsol unless another came close there, so a higher one may be the true one. Only the nearest neighbours are listed, so longer bonds may be left out. HSE06 often makes so wide a gap too narrow, by a few tenths of an eV or, in the widest, by over 2 eV, so levels may lie further from one edge or both than is given, and one just inside the true gap may be missed. The edges' error also passes into the formation energies of charged states, and of those with a shallow or localised carrier."]}, "run_times": {"this_property": ["Our DFT code, r²SCAN single point (8 atoms, 75 k-points): 7 s on 4 vCPUs (AMD EPYC).", "Our DFT code, HSE06 single point (8 atoms, 75 k-points): 27 s on 16 vCPUs (AMD EPYC).", "Our DFT code, r²SCAN single point with band energies (8 atoms, 5×5×5 k-mesh, bands at 4 k-points): 8 s on 4 vCPUs (AMD EPYC).", "Our DFT code, r²SCAN DFPT Γ-point phonons, permittivity and Born charges with their ground state (8 atoms, 75 k-points, further k-points of its own for the field's response): 19 s on 16 vCPUs (AMD EPYC).", "pydefect, finite-size charge corrections, 17 runs: 2 to 4 s each on 4 vCPUs (AMD EPYC), summing to 48 s.", "Its runs, timed or not, include those on the perfect crystal, and any on an element, but not those behind its hull of competing phases."]}}